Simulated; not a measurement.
{"formula": "Th7Rh3", "space_group": "P6_3mc", "property": "Bader charges", "method": {"name": "r²SCAN, with Bader's analysis of the density", "program": "our DFT code", "known_error": "In our tests on over 100 crystals, our DFT code's and VASP's mean charges of an element differed by 0.01 e in the median, and by about 0.3 e at most, in perchlorates, where our DFT code's match a calculation with all the electrons."}, "notes": ["Sites are numbered by element in the order of the structure's list, and are given only where an element's atoms differ by 0.05 e or more.", "A Bader charge is not an oxidation state: in a salt it's usually smaller, and in an alloy it also counts how the atoms share the space.", "Our own script averages the atoms' charges, and gives any maximum of the density on a bond between two like atoms of a non-metal or metalloid to those atoms.", "Electrons between the atoms, as in an electride, count as an atom's unless the density has a maximum there.", "The values leave out spin–orbit coupling."], "values": {"mean_charges_e": {"Th": 0.83, "Rh": -1.93}, "charges_of_unlike_sites_e": {"Th1": 0.83, "Th2": 0.98, "Th3": 0.67}, "mean_basin_volumes_Å3": {"Th": 27.8, "Rh": 26.0}}, "structure": {"cell": {"a": 9.999, "c": 6.303}, "sites": [["Th", "2b", "1/3", "2/3", 0], ["Th", "6c", 0.1276, 0.8724, 0.1743], ["Th", "6c", 0.4573, 0.5427, 0.4707], ["Rh", "6c", 0.1855, 0.8145, 0.726]], "relaxed_in": "r²SCAN", "starting_structure": "a measured one from the Crystallography Open Database"}, "ground_state": {"method": "r²SCAN", "program": "our DFT code", "energy_above_hull_meV_per_atom": 0, "magnetic_order": "none"}, "run_times": {"this_property": ["Our DFT code, r²SCAN single point with Bader charges (20 atoms, 200 k-points): 37 s on 16 vCPUs (AMD EPYC)."]}}